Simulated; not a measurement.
{"formula": "BaZrO3", "space_group": "Pm-3m", "property": "Seebeck coefficient against doping and temperature", "of": {"carriers": "electrons"}, "method": {"name": "Boltzmann equation at a constant relaxation time, on HSE06's bands with spin–orbit coupling, as our own script fitted them to its levels and r²SCAN's", "program": "The DFT code and BoltzTraP2 26.3.1", "known_error": "In our only tests with gaps over 1 eV in r²SCAN, on three oxides and TiCoSb, whose gaps reach 2.2 eV, it fell short of all 14 measured coefficients, typically by a third."}, "notes": ["BoltzTraP2 interpolated the bands from 142 k-points that symmetry leaves distinct, and misses further points near the edges by about 1 meV.", "Each mass is that of one parabolic band with as many electrons and the same conductivity or Seebeck coefficient.", "While one sign of carrier conducts, the coefficient depends on how the relaxation time changes with energy, and not on its length. The second set of values has scattering in proportion to the density of states, which in doped crystals missed measurements by more, nearly always falling short, and sometimes had the wrong sign.", "Doping only moves the Fermi level in the static crystal's bands, which is crude at 10²¹ per cm³. Phonon drag and polarons are left out, and whether the crystal can be so doped or so heated isn't calculated.", "The remaining notes are on the crystal's structure and ground state.", "The gap in r²SCAN is typically 20 to 30% too narrow, by our tests."], "caution": "Some of these results are doubtful; see the notes after them.", "structure": {"cell": {"a": 4.205}, "sites": [["Ba", "1a", 0, 0, 0], ["Zr", "1b", 0.5, 0.5, 0.5], ["O", "3c", 0, 0.5, 0.5]], "relaxed_in": "r²SCAN", "starting_structure": "a measured one from the Crystallography Open Database"}, "values": {"net_doping_per_cm3": [1e+18, 1e+19, 1e+20, 1e+21], "seebeck_coefficient_microvolt_per_K": {"300 K": [-516, -322, -153, -47], "600 K": [-627, -429, -240, -90], "900 K": [-688, -490, -296, -127]}, "seebeck_coefficient_with_scattering_by_density_of_states_microvolt_per_K": {"300 K": [-442, -250, -98, -25], "600 K": [-554, -358, -177, -51], "900 K": [-617, -420, -230, -79]}, "conductivity_over_relaxation_time_1e18_per_ohm_m_s": {"300 K": [0.048, 0.48, 4.7, 48], "600 K": [0.047, 0.47, 4.7, 47], "900 K": [0.047, 0.47, 4.7, 46]}, "fermi_level_above_the_conduction_band_bottom_eV": {"300 K": [-0.08, -0.02, 0.06, 0.26], "600 K": [-0.23, -0.11, 0.02, 0.25], "900 K": [-0.4, -0.23, -0.04, 0.23]}, "conductivity_mass_in_electron_masses": {"300 K": [0.59, 0.59, 0.6, 0.59], "600 K": [0.59, 0.59, 0.59, 0.6], "900 K": [0.6, 0.6, 0.6, 0.61]}, "seebeck_mass_in_electron_masses": {"300 K": [1.2, 1.2, 1.4, 1.6], "600 K": [1.4, 1.4, 1.5, 1.6], "900 K": [1.5, 1.5, 1.5, 1.6]}, "highest_power_factor_over_relaxation_time_1e10_W_per_m_K2_s": {"300 K": 12, "600 K": 39, "900 K": 74}, "doping_at_that_power_factor_per_cm3": {"300 K": 3e+20, "600 K": 6e+20, "900 K": 1e+21}, "seebeck_coefficient_at_that_power_factor_microvolt_per_K": {"300 K": -96, "600 K": -114, "900 K": -127}, "with_a_coefficient_of_at_least_100_microvolt_per_K": {"highest_power_factor_over_relaxation_time_1e10_W_per_m_K2_s": {"300 K": 12}, "doping_at_that_power_factor_per_cm3": {"300 K": 3e+20}, "seebeck_coefficient_at_that_power_factor_microvolt_per_K": {"300 K": -102}}, "gap_of_these_bands_eV": 4.66}, "ground_state": {"method": "r²SCAN", "program": "dft", "energy_above_hull_meV_per_atom": 0, "magnetic_order": "none"}, "notes_on_the_results": {"notes": ["The bands are r²SCAN's, corrected by a fit to HSE06's own levels at 58 k-points. Near the edges the fit misses a point that is left out of it by about 2 meV, on average.", "The bands have a gap of 4.66 eV, against a gap of 3.70 eV in r²SCAN with spin–orbit coupling.", "Within 0.3 eV of their bottom, the conduction bands have minima at Γ (one valley, shared by 2 bands) and at Γ (one valley, 0.08 eV higher).", "The highest power factor is sought among the dopings of 10¹⁷ to 10²¹ per cm³ that give the coefficient the carriers' own sign, and leave the Fermi level within 0.5 eV of the gap. At 900 K it is still rising at one of those limits. At 300 K its coefficient is under 100 μV/K in size, so the carriers' own conduction of heat would leave a poor thermoelectric."]}, "run_times": {"this_property": ["r²SCAN+SOC single point with band energies, 4 runs (5 atoms, 128 k-points): from 10 s (bands at 9 k-points) to 22 s (bands at 28 k-points) on 4 vCPUs, summing to 56 s.", "r²SCAN+SOC single point with band energies (5 atoms, 128 k-points, bands at 114 k-points): 10 s on 16 vCPUs (AMD EPYC).", "Gaussian-process model of a hybrid's correction to the bands, 3 runs: 1 to 2 s each on 4 vCPUs (AMD EPYC), summing to 4 s.", "HSE06+SOC single point with band energies, 2 runs (5 atoms, 5×5×5 k-mesh, light settings): 3.9 min (bands at 20 k-points) and 9.2 min (bands at 28 k-points) on 16 vCPUs.", "BoltzTraP2, band interpolation and Boltzmann transport (5 atoms, 9 bands, 142 irreducible k-points): 7 s on 4 vCPUs (AMD EPYC).", "BoltzTraP2, band interpolation and search for valleys (5 atoms, 9 bands, 142 irreducible k-points): 3 s on 4 vCPUs (AMD EPYC).", "Together these used 3.6 vCPU-hours."]}}